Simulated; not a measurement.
{"formula": "Ca5In3", "space_group": "I4/mcm", "property": "relaxed structure and formation energy", "method": {"name": "r²SCAN", "program": "dft", "known_error": "On alloys and other crystals with few anions or none in our tests, it missed measured formation enthalpies by 0.05 eV per atom and volumes by 1.5% on average. Its competing phases and elements may have used any of our builds. Put on one zero, their energies agreed within 0.13 meV per atom in nine of ten, but about one magnetic run in fifty ended in another state."}, "notes": ["A learned potential took the relaxation's first steps, and DFT finished it. No distortion of lower symmetry was looked for, except any that an order of spins or orbitals brings, so the crystal may be unstable against one.", "The hull is built from a list of measured and predicted phases of these elements, in the same method. Most of those were relaxed by a learned potential and then loosely by DFT, which in a few left the potential's cell as it was.", "The states at the Fermi level are averaged over about 0.1 eV.", "A label such as Ca1 counts that element's sites, in the structure's order.", "The formation energy is relative to fcc Ca and tetragonal In.", "Our list of phases has no other structure of this formula, so none was compared."], "caution": "Some of these results are doubtful; see the notes after them.", "values": {"formation_energy_eV_per_atom": -0.471, "energy_above_hull_meV_per_atom": 26, "cohesive_energy_eV_per_atom": 2.67, "band_gap_eV": 0.0, "states_at_fermi_level_per_eV_per_atom": 0.72, "unenhanced_sommerfeld_coefficient_mJ_per_K2_per_mol_of_atoms": 1.7, "density_g_per_cm3": 3.44, "volume_Å3_per_atom": 32.92, "magnetic_order": "ferromagnetic", "kind_of_order_is_decided_in_this_method": false, "net_moment_μB_per_formula_unit": 0.07, "dimensions_of_bonding": 3, "is_polar": false, "nearest_neighbours_Å": {"In–In": 2.86, "Ca–In": 3.26}, "neighbours": {"Ca1": "6 In (4 at 3.34 and 2 at 3.74 Å) and 8 Ca at 3.78 Å", "Ca2": "5 In (1 at 3.26, 2 at 3.32 and 2 at 3.48 Å) and 4 Ca (1 at 3.63, 2 at 3.78 and 1 at 4.13 Å)", "In1": "10 Ca (8 at 3.48 and 2 at 3.74 Å)", "In2": "1 In at 2.86 Å and 8 Ca (2 at 3.26, 4 at 3.32 and 2 at 3.34 Å)"}, "lowest_mixture_of_other_formulas": [{"formula": "Ca2In", "space_group": "Pnma", "share_of_atoms": 0.75, "formation_energy_eV_per_atom": -0.468, "structure_is_from": "the Materials Project"}, {"formula": "CaIn", "space_group": "I4/mmm", "share_of_atoms": 0.25, "formation_energy_eV_per_atom": -0.586, "structure_is_from": "the Materials Project"}], "energy_above_that_mixture_meV_per_atom": 26}, "structure": {"cell": {"a": 8.395, "c": 14.949}, "sites": [["Ca", "4c", 0, 0, 0], ["Ca", "16l", 0.1738, 0.6738, 0.1449], ["In", "4a", 0, 0, 0.25], ["In", "8h", 0.3795, 0.8795, 0]], "relaxed_in": "r²SCAN", "before_relaxation": {"source": "a calculated one, made by putting other elements into a structure from the Materials Project or the Crystallography Open Database and relaxing it with the learned potential PET-OMat", "space_group": "I4/mcm", "cell": {"a": 8.5, "c": 14.727}, "sites": [["Ca", "4c", 0, 0, 0], ["Ca", "16l", 0.1719, 0.6719, 0.1451], ["In", "4a", 0, 0, 0.25], ["In", "8h", 0.3783, 0.8783, 0]]}}, "notes_on_the_results": {"notes": ["The relaxed crystal is itself among the listed phases, one built by analogy with a form of Ca₅Ga₃.", "The magnetic order is undecided, since no order with opposed spins was tried. DFT often gives a metal weak moments that the real one lacks, so this one's may not be real."]}, "run_times": {"relaxation_and_ground_state": ["The learned potential PET-MAD, first guess at the structure, which DFT may not use (16 atoms): 17 s on 4 vCPUs (AMD EPYC).", "r²SCAN single point, 4 runs (16 atoms): from 11 s (75 k-points, light settings) to 44 s (75 k-points, spin-polarised, light settings) on 4 vCPUs (AMD EPYC), summing to 1.9 min.", "r²SCAN single point, 2 runs (16 atoms, 200 k-points): 10 s and 42 s (spin-polarised) on 16 vCPUs (AMD EPYC).", "r²SCAN relaxation (16 atoms, 75 k-points, spin-polarised, 5 steps): 32 s on 16 vCPUs (AMD EPYC).", "r²SCAN single point with band energies (16 atoms, 200 k-points, bands at 61 k-points, spin-polarised): 76 s on 16 vCPUs (AMD EPYC).", "Together these used 51 vCPU-minutes."]}}